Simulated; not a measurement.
{"property": "adsorption energy", "adsorbate": "CH4", "adsorbate_name": "methane", "adsorbate_formula": "CH4", "surface": "bare anatase TiO₂(101)", "series": ["Adsorption of the hydrides of C, N, O and F on bare anatase TiO₂(101), changing the element", "Adsorption of the fluoromethanes on bare anatase TiO₂(101), changing the number of F", "Adsorption of CHx on bare anatase TiO₂(101), changing the number of H", "Adsorption of compounds of C on bare anatase TiO₂(101), changing the ligands", "Adsorption of the compounds MH4 on bare anatase TiO₂(101), changing the central atom M", "Adsorption of CH4 on bare oxides, changing the oxide", "Adsorption of CH4 on bare TiO₂ and SrTiO₃, changing the form and face"], "definition": "The energy of the slab with one adsorbate, less those of the relaxed clean slab and the free adsorbate, so that a negative one means binding. It has no zero-point, thermal or spin–orbit term.", "method": "Plane-wave PAW DFT, with a dipole correction and Gaussian smearing of 0.01 eV, extrapolated to none. r²SCAN+rVV10 relaxed the slabs at a cutoff of 570 eV with the Γ point. rev-vdW-DF2, RPBE-D3, HSE06-D3 and ωB97M-V are self-consistent single points on those structures, at 510 eV (570 for ωB97M-V). D3 is the dftd3 library's, with zero damping for RPBE and Becke–Johnson damping for HSE06. The free adsorbate is in a box, at Γ. The DFT code's cutoffs are the middle of a smooth edge, and its single points have its search for lower electronic states. The slab's runs have no spin, and that with the adsorbate was tested for a magnetic state.", "slab": "The slab was cut from the bulk crystal, with 4 corrugated layers, of which the lowest is held. Its back is bare and relaxed. Its cell has 96 O and 48 Ti, and one adsorbate on one side, which is 0.86 per nm².", "search": "The learned potential PET-MAD with D3 proposed poses from 80 starts and 48 further moves. DFT took a few steps in 10 trials, and went on to relax 4. The search was for the whole molecule, and didn't look for its reactions, whose products may lie much lower. Starts were put in contact, so a barrier may lie between the gas and a structure here.", "known_errors": "Against 25 measured energies of small molecules on bare MgO, TiO₂ and ZnO, r²SCAN+rVV10 passed our check. It missed them by 0.12 eV on average (20% of their mean), always binding too strongly, and changes between like cases by 0.08 eV (23%). The other methods' errors in the energies were 9% in rev-vdW-DF2, 17% in RPBE-D3, 24% in HSE06-D3 and 19% in ωB97M-V. In 76 adsorptions of molecules on silicon and, less often, its oxide and nitride, mostly weak ones, the mean differences from our values corrected to CCSD(T) were 8% (0.05 eV) for r²SCAN+rVV10, 10% for rev-vdW-DF2, 12% for ωB97M-V, 15% for RPBE-D3 and 17% for HSE06-D3. In 70 random cases, two searches that were at least as thorough as this one differed by over 0.05 eV in five (by up to 1.2 eV, or about 50%), and in a sixth only one of them found a minimum with the molecule whole. So a lower structure is missed in a few per cent or more. In 25 cases, 1.3 to 2 times the area moved the energy by 0.02 eV on average (1%), and 0.19 at most. In 27 cases on nine crystalline faces, a slab half as thick again moved it by 0.01 eV on average (1%) and 0.08 at most, but on rutile TiO₂(110) the thickness moved it by up to 0.3 eV (12%).", "adsorption_energy_eV": {"r²SCAN+rVV10": -0.25, "rev-vdW-DF2": -0.19, "RPBE-D3": -0.25, "HSE06-D3": -0.27, "ωB97M-V": -0.26}, "agreement": "The 5 functionals agree on the sign. They span 0.08 eV, or 32% of r²SCAN+rVV10's value.", "in_r²SCAN+rVV10": {"geometry": {"about": "A bond here is a distance within 0.4 Å of the sum of two covalent radii, or 0.3 Å with H, and a partial one within about 0.7 Å.", "binding": "Its H is near enough to the surface's Ti for a long or partial bond.", "bonds_to_the_surface": {"adsorbate H (which had bonds to 1 C) to surface Ti (which had bonds to 5 O)": {"ang": [2.6], "bond_index_ICOBI": [0.02]}}, "height_of_its_lowest_C_over_the_outermost_O_ang": 2.03, "its_most_changed_bonds_free_and_adsorbed_ang": {"C–H": [[1.088, 1.092], [1.088, 1.09], [1.087, 1.088], [1.087, 1.087]]}, "largest_move_in_the_slab_but_for_H_ang": {"Ti": 0.04}, "shortest_distance_to_its_periodic_images_ang": 8.54}, "parts_of_the_energy_eV": {"straining_the_slab": 0.01, "straining_the_adsorbate": 0.01, "joining_the_two_in_those_shapes": -0.27}, "rVV10's_term_within_the_whole_eV": -0.12, "bader_charges_e": {"net_on_the_adsorbate's_atoms": 0.01, "at_its_closest_bonds_before_and_after": {"adsorbate H (which had bonds to 1 C)": [-0.01, -0.01], "surface Ti (which had bonds to 5 O)": [2.29, 2.3]}}, "dipole_of_the_free_adsorbate_debye": 0.0, "shift_of_the_vacuum_level_on_adsorption_eV": -0.16, "vibrations": {"about": "Harmonic and unscaled. The slab is fixed. Modes against the surface are rough, and those under 100 cm⁻¹ aren't listed.", "free_per_cm": [3151, 3149, 3149, 3031, 1561, 1561, 1326, 1325, 1325], "adsorbed_per_cm": [3156, 3133, 3119, 3009, 1571, 1549, 1349, 1335, 1281, 231, 125, 120], "change_of_zero_point_energy_on_adsorption_eV": 0.04}, "structure": {"about": "In Å, from the slab's nearest atom, with z along the outward normal.", "cell_ang": [[11.325, 0.0, 0.0], [0.0, 10.247, 0.0], [0.0, 0.0, 30.0]], "adsorbate": ["C -0.11 -2.80 2.02", "H -1.12 -2.97 2.40", "H 0.00 -1.74 1.75", "H 0.06 -3.47 1.18", "H 0.63 -3.03 2.79"], "nearest_atoms_of_the_slab": ["O 0.00 0.00 0.00", "Ti 0.00 -1.62 -0.85", "O 0.00 -3.57 -1.44", "O 1.88 -5.13 -0.02", "O -1.88 -5.13 -0.02", "O 1.89 -2.12 -0.67", "O -1.90 -2.12 -0.67", "Ti 1.89 -3.96 -1.44", "Ti -1.89 -3.96 -1.43", "O 0.00 -7.24 -0.66"]}}, "orbital_levels_from_the_vacuum_eV": {"about": "A thin slab's edges differ from a thick crystal's, and may be those of either face. An empty level within 1.2 eV of the vacuum is left out.", "r²SCAN+rVV10": {"clean_slab_over_the_whole_zone": {"highest_filled": -7.73, "lowest_empty": -4.96}, "free_adsorbate": {"highest_filled": -9.78}, "clean_slab_on_the_mesh": {"highest_filled": -7.85, "lowest_empty": -4.96}, "with_the_adsorbate_on_the_mesh": {"highest_filled": -7.69, "lowest_empty": -4.8, "shares_of_those_on_the_adsorbate": [0.0, 0.0]}}, "HSE06": {"clean_slab_over_the_whole_zone": {"highest_filled": -8.46, "lowest_empty": -4.55}, "free_adsorbate": {"highest_filled": -10.58}, "clean_slab_on_the_mesh": {"highest_filled": -8.58, "lowest_empty": -4.55}, "with_the_adsorbate_on_the_mesh": {"highest_filled": -8.43, "lowest_empty": -4.4, "shares_of_those_on_the_adsorbate": [0.0, 0.0]}}}, "runs_below": "They are those on the slab with its adsorbate, and any that ran out of memory. The references' had like inputs, and are left out with their warnings. The first steps were stopped after six on purpose, which the DFT code can call a failure.", "run_times": ["search for poses with the learned potential PET-MAD-S 1.6.0 and D3 (149 atoms): 2,257 s on 16 vCPUs (AMD EPYC).", "r²SCAN+rVV10 first steps from several poses in the DFT code, 3 runs (149 atoms): 301 to 646 s each on 8 vCPUs (AMD EPYC, Intel Xeon).", "r²SCAN+rVV10 relaxation, 4 runs (149 atoms): 50 to 217 s each on 8 vCPUs (AMD EPYC, Intel Xeon).", "r²SCAN+rVV10 forces at displaced structures, for vibrations, in the DFT code (149 atoms): 1,655 s on 8 vCPUs (AMD EPYC).", "r²SCAN+rVV10 single point, 2 runs (149 atoms): 277 to 438 s each on 8 vCPUs (AMD EPYC).", "rev-vdW-DF2 and RPBE single points (149 atoms): 134 s on 8 vCPUs (Intel Xeon).", "HSE06 single point (149 atoms): 18 s on one H100.", "ωB97M-V single point (149 atoms): 29 s on one H200."]}